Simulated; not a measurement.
{"material": "Zr₂Rh on InGaAs₂(001)", "family": "metallic compounds on III–V and II–VI semiconductors", "design": {"semiconductor": "InGaAs2", "face": "(001)", "contact": "Zr2Rh"}, "name": "Zr₂Rh on InGaAs₂(001)", "semiconductor": "InGaAs2", "semiconductor_face": "(001)", "contact": "Zr2Rh", "contact_structure": "relaxed from COD 1524522", "contact_space_group": "I4/mcm", "spin": "none, so any magnetic order is left out", "terminating_element": null, "segregated_element": null, "method": "Periodic cells of alternating semiconductor and contact, each with two interfaces and its own orientation of the contact, which takes the strain. The learned potential PET-MAD chose each cell's endings and arrangement. Our DFT code then relaxed all but the semiconductor's middle in r²SCAN (PAW, 480 eV). A barrier joins r²SCAN's Fermi level to the bulk's HSE06 band edges through the electrostatic potential in that middle, with spin–orbit coupling in the valence edge. It and the interface energy are means of the cell's two interfaces. The interface energy is against the bulk semiconductor and the strained contact, whose strain energy is the learned potential's, at the chemical potentials given, which are in the middle of any range that is left free, and against the pure element for any added atoms. That with no reservoir has each cell at the potentials that favour it least, of those that the two crystals allow with the difference between the two mixed elements held as given. A relaxation has settled once its forces are under 0.12 eV/Å and the next step promises under 0.03 eV, or once they are under 0.35 eV/Å and two steps have gained under 0.03 eV.", "check_against_measurements": {"summary": "This method failed its comparison with measurements on such contacts. Against 47 published barriers of cleanly laid contacts on III–V crystals, nearly all pure metals and two on an antimony-covered face, it was 0.30 eV off (root mean square), and 0.19 eV too low on average. The difference between two contacts on one crystal was 0.22 eV off, which is worse than the 0.17 eV of predicting none, though the difference between two semiconductors under one metal did beat that. These compounds, the ordered alloys and interface energies are unchecked. So these values are this method's, and aren't known to be a real contact's.", "properties": {}}, "notes": ["arsenic's chemical potential is against its layers as r²SCAN relaxed them, which lie much further apart than in grey arsenic", "every interface is clean and at 0 K; the search lets the outer 3 to 4 Å of each crystal mix, which for a reactive metal can take up most or all of the contact, as that may be only 11 Å thick", "the search is short and can miss the lowest arrangement, and the barriers have no image lowering or band bending", "the k-mesh is shifted to leave out the zone's centre, so states at a band's very edge aren't sampled; a negative barrier means that the Fermi level lies in the band, and its size is rough", "VASP supplied the band edges' small steps from the k-mesh to the true extrema, and the spin–orbit shift", "the two mixed elements' chemical potentials differ as the energies of formation of InAs and GaAs do, or as nearly as the contact allows", "InGaAs₂ is an ordered crystal, which stands for the alloy with equal parts"], "caution": "Some of these results are doubtful; see the notes after them.", "electron_barrier_eV": -0.21, "hole_barrier_eV": 0.73, "hse06_band_gap_eV": 0.52, "interface_energy_J_per_m2": -0.49, "interface_energy_with_no_reservoir_J_per_m2": -0.09, "values_are": "means over the cells", "cells_without_a_result": 0, "barrier_standard_error_eV": 0.11, "barrier_standard_error_is": "from the difference between a cell's two interfaces", "chemical_potentials_against_the_elements_eV": {"In": -0.36, "Ga": -0.49, "As": -0.36, "Zr": -0.44, "Rh": -0.89}, "cells": [{"contact_face": "(001)", "contact_strains_percent": [1.2, 1.2], "area_angstrom2": 86.3, "formula": "As45Ga20In20Rh19Zr38", "electron_barrier_eV": -0.28, "hole_barrier_eV": 0.8, "interface_energy_J_per_m2": -0.34, "rough_electron_barriers_at_the_semiconductors_upper_and_lower_faces_from_the_field_in_its_middle_eV": [-0.07, -0.49], "depth_of_the_deepest_atom_whose_bonding_differs_from_the_bulks_angstrom": 4.7, "k_mesh": [4, 4, 1], "largest_force_eV_per_angstrom": 0.081, "relaxation_settled": true, "thickest_mixed_layer_angstrom": 3.6, "contact_atoms": 57, "contact_atoms_over_3.6_angstrom_from_the_semiconductors": 27, "structure_from_the_learned_potential": {"lattice_angstrom": [[4.154, 8.308, 0.0], [-8.308, 4.154, 0.0], [-1.457, -1.793, 37.711]], "species": ["Zr", "Zr", "Zr", "Zr", "Zr", "Zr", "Zr", "Zr", "As", "Rh", "Rh", "Rh", "As", "As", "As", "As", "Zr", "Zr", "Zr", "In", "In", "As", "Zr", "In", "As", "As", "As", "In", "As", "In", "Ga", "Ga", "Ga", "Ga", "Ga", "As", "As", "As", "As", "As", "In", "In", "In", "In", "In", "As", "As", "As", "As", "As", "Ga", "Ga", "Ga", "Ga", "Ga", "As", "As", "As", "As", "As", "In", "In", "In", "In", "In", "As", "As", "As", "As", "As", "Ga", "Ga", "Ga", "Ga", "Ga", "As", "As", "As", "As", "As", "In", "In", "In", "In", "In", "As", "As", "As", "As", "As", "Ga", "Ga", "Ga", "Zr", "Zr", "As", "Ga", "As", "Ga", "As", "As", "As", "Rh", "Rh", "Rh", "Rh", "Zr", "Zr", "Zr", "Zr", "Zr", "Zr", "Zr", "Zr", "Rh", "Rh", "Rh", "Rh", "Zr", "Zr", "Zr", "Zr", "Zr", "Zr", "Zr", "Zr", "Rh", "Rh", "Rh", "Rh", "Zr", "Zr", "Zr", "Zr", "Zr", "Zr", "Zr", "Zr", "Rh", "Rh", "Rh", "Rh"], "cartesian_positions_angstrom": [[-3.82, 1.731, -15.006], [-2.566, 7.991, -15.052], [-5.94, 4.607, -14.957], [-4.66, 10.752, -14.95], [-6.003, 7.978, -14.867], [0.232, 6.615, -14.808], [-0.478, 1.804, -14.737], [-2.468, 4.576, -14.755], [-2.109, 10.4, -13.79], [1.947, 8.324, -13.253], [-4.203, 6.314, -13.345], [-0.078, 4.06, -13.267], [1.924, 5.736, -12.84], [-6.59, 6.302, -12.659], [-2.387, 2.509, -12.74], [-1.811, 6.575, -12.799], [-3.953, 8.836, -12.16], [-0.535, 8.856, -12.057], [-4.624, 3.867, -12.027], [-7.919, 3.93, -12.394], [-0.86, 3.965, -10.619], [-2.299, 10.598, -10.734], [-2.396, 6.542, -10.236], [-6.112, 5.833, -9.875], [-4.565, 7.98, -9.597], [-0.315, 7.953, -9.464], [-3.795, 4.375, -9.527], [2.041, 7.575, -10.629], [-0.202, 1.893, -8.763], [-4.301, 10.68, -8.962], [-4.11, 3.296, -7.312], [-4.102, 8.575, -7.23], [0.005, 0.033, -7.055], [0.001, 3.633, -7.098], [-0.011, 9.088, -7.296], [-6.116, 4.151, -5.955], [2.099, 4.162, -5.97], [1.988, 8.32, -5.934], [-2.099, 4.141, -5.999], [-2.03, 8.318, -5.983], [-2.077, 10.385, -4.323], [-6.231, 6.231, -4.323], [2.077, 6.231, -4.323], [-2.077, 2.077, -4.323], [-2.077, 6.231, -4.323], [-4.154, 2.077, -2.726], [-4.154, 6.231, -2.726], [-4.154, 10.385, -2.726], [0.0, 2.077, -2.726], [0.0, 6.231, -2.726], [-4.154, 4.154, -1.363], [-4.154, 8.308, -1.363], [0.0, 0.0, -1.363], [0.0, 4.154, -1.363], [0.0, 8.308, -1.363], [-6.231, 4.154, 0.0], [2.077, 4.154, 0.0], [2.077, 8.308, 0.0], [-2.077, 4.154, 0.0], [-2.077, 8.308, 0.0], [-2.077, 10.385, 1.597], [-6.231, 6.231, 1.597], [2.077, 6.231, 1.597], [-2.077, 2.077, 1.597], [-2.077, 6.231, 1.597], [-4.154, 2.077, 3.195], [-4.154, 6.231, 3.195], [-4.154, 10.385, 3.195], [0.0, 2.077, 3.195], [0.0, 6.231, 3.195], [-4.154, 4.154, 4.557], [-4.154, 8.308, 4.557], [0.0, 0.0, 4.557], [0.0, 4.154, 4.557], [0.0, 8.308, 4.557], [-6.217, 4.198, 5.925], [2.072, 4.06, 5.944], [2.072, 8.338, 5.905], [-2.073, 4.176, 5.967], [-2.081, 8.28, 5.929], [1.979, 6.21, 7.377], [-2.068, 10.4, 7.434], [-2.033, 2.077, 7.545], [-2.141, 6.252, 7.598], [-6.165, 6.182, 7.659], [-4.231, 10.342, 8.936], [-4.188, 2.28, 9.084], [0.01, 6.228, 9.122], [0.032, 1.887, 9.234], [-4.112, 6.184, 9.389], [0.105, 8.398, 10.194], [-4.07, 8.418, 10.36], [3.938, 8.039, 10.455], [0.03, 4.068, 10.77], [-4.032, 2.667, 11.781], [1.962, 8.581, 11.857], [-4.002, 6.057, 12.082], [2.116, 4.588, 12.333], [1.078, 2.173, 12.458], [-1.173, 8.575, 12.42], [-1.654, 5.002, 12.477], [-3.432, 11.253, 12.562], [-3.673, 8.622, 12.78], [-1.542, 2.519, 12.939], [0.509, 6.556, 12.984], [-5.604, 4.421, 13.062], [2.897, 6.224, 14.411], [0.933, 8.95, 14.455], [0.163, 4.186, 14.493], [-1.902, 6.949, 14.505], [-5.276, 6.905, 14.519], [-1.842, 10.32, 14.538], [-3.329, 4.096, 14.554], [0.144, 0.7, 14.569], [-3.662, 8.682, 15.819], [-1.537, 2.395, 15.887], [0.532, 6.564, 15.892], [-5.748, 4.479, 15.925], [-3.286, 11.06, 17.284], [-1.223, 4.838, 17.288], [2.257, 4.823, 17.248], [-3.972, 2.697, 17.3], [-1.181, 8.286, 17.284], [0.902, 2.099, 17.284], [-3.928, 6.19, 17.289], [2.288, 8.264, 17.253], [0.56, 6.546, 18.687], [-5.71, 4.46, 18.688], [-3.625, 8.659, 18.634], [-1.542, 2.378, 18.69], [0.902, 8.969, 20.077], [-5.442, 6.934, 20.01], [-1.914, 6.827, 20.028], [0.177, 0.673, 20.06], [2.971, 6.245, 20.061], [-3.26, 4.121, 20.085], [0.157, 4.114, 20.095], [-1.81, 10.326, 20.053], [-3.606, 8.657, 21.362], [-1.576, 2.365, 21.512], [0.574, 6.549, 21.497], [-5.691, 4.432, 21.462]]}, "structure_relaxed_in_r2scan": {"lattice_angstrom": [[4.154, 8.308, 0.0], [-8.308, 4.154, 0.0], [-1.451, -1.77, 37.698]], "species": ["Zr", "Zr", "Zr", "Zr", "Zr", "Zr", "Zr", "Zr", "As", "Rh", "Rh", "Rh", "As", "As", "As", "As", "Zr", "Zr", "Zr", "In", "In", "As", "Zr", "In", "As", "As", "As", "In", "As", "In", "Ga", "Ga", "Ga", "Ga", "Ga", "As", "As", "As", "As", "As", "In", "In", "In", "In", "In", "As", "As", "As", "As", "As", "Ga", "Ga", "Ga", "Ga", "Ga", "As", "As", "As", "As", "As", "In", "In", "In", "In", "In", "As", "As", "As", "As", "As", "Ga", "Ga", "Ga", "Ga", "Ga", "As", "As", "As", "As", "As", "In", "In", "In", "In", "In", "As", "As", "As", "As", "As", "Ga", "Ga", "Ga", "Zr", "Zr", "As", "Ga", "As", "Ga", "As", "As", "As", "Rh", "Rh", "Rh", "Rh", "Zr", "Zr", "Zr", "Zr", "Zr", "Zr", "Zr", "Zr", "Rh", "Rh", "Rh", "Rh", "Zr", "Zr", "Zr", "Zr", "Zr", "Zr", "Zr", "Zr", "Rh", "Rh", "Rh", "Rh", "Zr", "Zr", "Zr", "Zr", "Zr", "Zr", "Zr", "Zr", "Rh", "Rh", "Rh", "Rh"], "cartesian_positions_angstrom": [[-3.821, 1.74, -14.976], [-2.537, 7.985, -15.005], [-5.969, 4.616, -14.938], [-4.666, 10.72, -14.932], [-5.988, 7.976, -14.884], [0.237, 6.613, -14.793], [-0.459, 1.756, -14.76], [-2.51, 4.543, -14.781], [-2.108, 10.385, -13.781], [1.939, 8.313, -13.214], [-4.201, 6.332, -13.373], [-0.083, 4.048, -13.269], [1.92, 5.74, -12.805], [-6.606, 6.313, -12.675], [-2.385, 2.522, -12.748], [-1.812, 6.525, -12.769], [-3.942, 8.775, -12.117], [-0.534, 8.81, -12.049], [-4.629, 3.875, -12.061], [-7.944, 3.918, -12.396], [-0.79, 3.975, -10.638], [-2.302, 10.582, -10.757], [-2.357, 6.531, -10.198], [-6.146, 5.826, -9.905], [-4.554, 7.93, -9.531], [-0.296, 7.93, -9.432], [-3.805, 4.386, -9.543], [2.079, 7.675, -10.581], [-0.215, 1.881, -8.765], [-4.288, 10.652, -8.974], [-4.108, 3.311, -7.327], [-4.119, 8.578, -7.197], [0.008, 0.006, -7.063], [-0.018, 3.644, -7.115], [-0.015, 9.098, -7.294], [-6.11, 4.153, -5.951], [2.075, 4.163, -5.956], [1.99, 8.316, -5.925], [-2.113, 4.149, -5.986], [-2.029, 8.319, -5.964], [-2.077, 10.385, -4.323], [-6.231, 6.231, -4.323], [2.077, 6.231, -4.323], [-2.077, 2.077, -4.323], [-2.077, 6.231, -4.323], [-4.154, 2.077, -2.726], [-4.154, 6.231, -2.726], [-4.154, 10.385, -2.726], [0.0, 2.077, -2.726], [0.0, 6.231, -2.726], [-4.154, 4.154, -1.363], [-4.154, 8.308, -1.363], [0.0, 0.0, -1.363], [0.0, 4.154, -1.363], [0.0, 8.308, -1.363], [-6.231, 4.154, 0.0], [2.077, 4.154, 0.0], [2.077, 8.308, 0.0], [-2.077, 4.154, 0.0], [-2.077, 8.308, 0.0], [-2.077, 10.385, 1.597], [-6.231, 6.231, 1.597], [2.077, 6.231, 1.597], [-2.077, 2.077, 1.597], [-2.077, 6.231, 1.597], [-4.154, 2.077, 3.195], [-4.154, 6.231, 3.195], [-4.154, 10.385, 3.195], [0.0, 2.077, 3.195], [0.0, 6.231, 3.195], [-4.154, 4.154, 4.557], [-4.154, 8.308, 4.557], [0.0, 0.0, 4.557], [0.0, 4.154, 4.557], [0.0, 8.308, 4.557], [-6.225, 4.204, 5.908], [2.068, 4.058, 5.929], [2.071, 8.339, 5.894], [-2.069, 4.17, 5.952], [-2.079, 8.286, 5.913], [1.976, 6.207, 7.384], [-2.065, 10.407, 7.439], [-2.011, 2.068, 7.56], [-2.153, 6.256, 7.588], [-6.149, 6.183, 7.67], [-4.227, 10.332, 8.919], [-4.175, 2.331, 9.045], [-0.002, 6.267, 9.113], [0.045, 1.899, 9.24], [-4.105, 6.176, 9.36], [0.102, 8.446, 10.168], [-4.062, 8.403, 10.372], [3.926, 8.042, 10.443], [0.006, 4.115, 10.783], [-4.018, 2.66, 11.779], [1.965, 8.557, 11.859], [-3.997, 6.074, 12.139], [2.112, 4.574, 12.326], [1.092, 2.15, 12.416], [-1.174, 8.54, 12.428], [-1.665, 4.995, 12.503], [-3.387, 11.226, 12.526], [-3.679, 8.6, 12.784], [-1.566, 2.488, 12.883], [0.562, 6.571, 12.959], [-5.601, 4.443, 13.043], [2.914, 6.247, 14.432], [0.909, 8.966, 14.462], [0.198, 4.144, 14.502], [-1.937, 6.925, 14.513], [-5.329, 6.919, 14.541], [-1.836, 10.312, 14.558], [-3.323, 4.1, 14.569], [0.144, 0.683, 14.55], [-3.643, 8.687, 15.834], [-1.519, 2.406, 15.863], [0.549, 6.559, 15.88], [-5.72, 4.446, 15.915], [-3.271, 11.049, 17.306], [-1.229, 4.842, 17.285], [2.242, 4.816, 17.26], [-3.984, 2.68, 17.318], [-1.192, 8.249, 17.284], [0.915, 2.108, 17.258], [-3.938, 6.196, 17.261], [2.303, 8.26, 17.243], [0.566, 6.555, 18.689], [-5.694, 4.458, 18.683], [-3.63, 8.669, 18.631], [-1.541, 2.382, 18.651], [0.899, 8.972, 20.074], [-5.414, 6.928, 20.009], [-1.896, 6.84, 20.041], [0.175, 0.691, 20.053], [2.971, 6.27, 20.062], [-3.253, 4.123, 20.078], [0.161, 4.121, 20.063], [-1.814, 10.331, 20.08], [-3.627, 8.638, 21.323], [-1.575, 2.393, 21.468], [0.567, 6.542, 21.509], [-5.691, 4.46, 21.469]]}}, {"contact_face": "(110)", "contact_strains_percent": [3.8, -4.0], "area_angstrom2": 103.5, "formula": "As56Ga24In24Rh24Zr57", "electron_barrier_eV": -0.11, "hole_barrier_eV": 0.62, "interface_energy_J_per_m2": -0.59, "rough_electron_barriers_at_the_semiconductors_upper_and_lower_faces_from_the_field_in_its_middle_eV": [-0.28, 0.07], "k_mesh": [4, 2, 1], "largest_force_eV_per_angstrom": 0.162, "relaxation_settled": true, "thickest_mixed_layer_angstrom": 3.2, "contact_atoms": 81, "contact_atoms_over_3.6_angstrom_from_the_semiconductors": 43, "structure_from_the_learned_potential": {"lattice_angstrom": [[4.154, 4.154, 0.0], [-12.462, 12.462, 0.0], [5.41, -1.673, 40.599]], "species": ["Zr", "Zr", "Zr", "Zr", "Rh", "Rh", "Rh", "Rh", "Rh", "Rh", "Rh", "Rh", "Zr", "Zr", "Zr", "Zr", "As", "As", "As", "Zr", "Zr", "Zr", "Zr", "Zr", "As", "As", "As", "As", "Zr", "In", "Zr", "Zr", "In", "In", "In", "In", "In", "As", "As", "As", "As", "As", "As", "Ga", "Ga", "Ga", "Ga", "Ga", "Ga", "As", "As", "As", "As", "As", "As", "In", "In", "In", "In", "In", "In", "As", "As", "As", "As", "As", "As", "Ga", "Ga", "Ga", "Ga", "Ga", "Ga", "As", "As", "As", "As", "As", "As", "In", "In", "In", "In", "In", "In", "As", "As", "As", "As", "As", "As", "Ga", "Ga", "Ga", "Ga", "Ga", "Ga", "As", "As", "As", "As", "As", "As", "In", "In", "In", "In", "In", "In", "As", "As", "As", "As", "As", "As", "Ga", "Ga", "Ga", "Zr", "Ga", "Ga", "Ga", "As", "Zr", "Zr", "As", "As", "As", "As", "Zr", "Zr", "Zr", "Zr", "Zr", "Zr", "As", "As", "Zr", "Zr", "Zr", "Zr", "Rh", "Rh", "Rh", "Rh", "Rh", "Rh", "Rh", "Rh", "Zr", "Zr", "Zr", "Zr", "Zr", "Zr", "Zr", "Zr", "Zr", "Zr", "Zr", "Zr", "Zr", "Zr", "Zr", "Zr", "Rh", "Rh", "Rh", "Rh", "Rh", "Rh", "Rh", "Rh", "Zr", "Zr", "Zr", "Zr", "Zr", "Zr", "Zr", "Zr", "Zr", "Zr", "Zr", "Zr"], "cartesian_positions_angstrom": [[2.813, 5.656, -16.471], [-2.422, 6.649, -16.32], [-3.535, 11.866, -16.292], [-8.802, 12.761, -16.124], [-3.047, 9.335, -15.684], [-6.275, 12.326, -15.67], [-9.109, 15.349, -15.836], [-1.922, 4.11, -15.604], [0.205, 6.185, -15.56], [-11.27, 13.336, -15.608], [-8.31, 10.25, -15.45], [-5.083, 7.12, -15.273], [0.735, 3.614, -15.038], [-5.617, 9.684, -14.74], [-0.348, 8.701, -14.565], [-6.671, 14.903, -14.057], [-2.892, 7.822, -13.735], [-4.809, 12.592, -13.71], [3.606, 4.382, -13.853], [1.97, 6.507, -13.312], [-1.396, 5.585, -13.228], [-2.935, 10.746, -13.157], [-7.448, 11.798, -12.988], [-9.853, 14.19, -13.137], [0.215, 3.442, -12.413], [-6.032, 9.121, -12.087], [-3.577, 4.272, -12.006], [-9.821, 11.917, -11.64], [-4.29, 6.94, -11.689], [-7.535, 14.11, -11.051], [-8.625, 9.45, -11.197], [-12.264, 13.278, -11.314], [-2.448, 9.637, -10.378], [2.201, 2.94, -10.257], [1.807, 6.054, -10.3], [-1.847, 6.586, -10.225], [-6.21, 11.126, -10.12], [-4.188, 10.456, -8.574], [-4.293, 6.273, -8.864], [-8.333, 14.524, -8.585], [0.017, 2.073, -8.796], [-8.439, 10.339, -8.686], [-0.002, 6.232, -8.484], [-8.242, 8.356, -7.223], [-8.296, 12.416, -7.302], [-4.186, 4.263, -7.319], [-4.248, 8.296, -7.344], [0.117, 0.019, -7.312], [0.009, 4.098, -7.258], [-6.22, 12.458, -5.926], [-10.34, 12.468, -5.907], [-2.126, 8.316, -5.969], [-6.212, 8.306, -5.876], [2.136, 4.148, -5.958], [-2.096, 4.158, -5.938], [-6.231, 10.385, -4.323], [-10.385, 10.385, -4.323], [-2.077, 6.231, -4.323], [-6.231, 6.231, -4.323], [2.077, 2.077, -4.323], [-2.077, 2.077, -4.323], [-4.154, 10.385, -2.726], [-8.308, 10.385, -2.726], [0.0, 6.231, -2.726], [-4.154, 6.231, -2.726], [-8.308, 14.54, -2.726], [0.0, 2.077, -2.726], [-8.308, 8.308, -1.363], [-8.308, 12.462, -1.363], [-4.154, 4.154, -1.363], [-4.154, 8.308, -1.363], [0.0, 0.0, -1.363], [0.0, 4.154, -1.363], [-6.231, 12.462, 0.0], [-10.385, 12.462, 0.0], [-2.077, 8.308, 0.0], [-6.231, 8.308, 0.0], [2.077, 4.154, 0.0], [-2.077, 4.154, 0.0], [-6.231, 10.385, 1.597], [-10.385, 10.385, 1.597], [-2.077, 6.231, 1.597], [-6.231, 6.231, 1.597], [2.077, 2.077, 1.597], [-2.077, 2.077, 1.597], [-4.154, 10.385, 3.195], [-8.308, 10.385, 3.195], [0.0, 6.231, 3.195], [-4.154, 6.231, 3.195], [-8.308, 14.54, 3.195], [0.0, 2.077, 3.195], [-8.308, 8.308, 4.557], [-8.308, 12.462, 4.557], [-4.154, 4.154, 4.557], [-4.154, 8.308, 4.557], [0.0, 0.0, 4.557], [0.0, 4.154, 4.557], [-6.207, 12.491, 5.925], [-10.365, 12.489, 5.93], [-2.088, 8.314, 5.944], [-6.219, 8.312, 5.933], [2.059, 4.108, 5.938], [-2.103, 4.098, 5.971], [-2.242, 6.21, 7.501], [-6.161, 10.406, 7.499], [-6.139, 6.259, 7.543], [1.846, 6.135, 7.553], [-10.351, 10.423, 7.511], [-10.256, 14.531, 7.588], [-0.063, 2.019, 8.948], [-8.248, 10.603, 9.08], [-4.123, 10.233, 9.193], [-8.124, 14.563, 9.312], [-0.24, 6.314, 9.322], [-4.166, 6.172, 9.388], [-7.607, 8.376, 10.033], [-0.943, 4.044, 10.123], [-12.031, 12.603, 10.468], [-2.273, 8.296, 10.5], [-5.24, 8.238, 10.695], [-7.255, 12.624, 10.715], [-3.437, 4.129, 10.892], [1.069, 3.56, 11.489], [-5.025, 11.141, 11.914], [-8.447, 10.246, 11.883], [-9.695, 12.724, 11.946], [-2.367, 10.325, 12.266], [-2.322, 6.374, 12.444], [3.279, 5.068, 12.512], [0.442, 5.87, 12.555], [-1.451, 3.637, 12.951], [-7.46, 15.524, 13.379], [-4.118, 8.193, 13.404], [-0.59, 8.744, 13.561], [1.596, 2.186, 13.627], [-5.995, 13.262, 13.574], [-6.429, 9.655, 13.685], [-8.456, 12.322, 14.524], [-3.078, 11.276, 14.677], [-2.158, 6.115, 15.134], [2.92, 5.054, 15.175], [0.368, 5.569, 15.36], [-1.756, 3.504, 15.664], [-9.001, 14.808, 15.645], [-11.034, 12.746, 15.664], [-7.995, 9.782, 15.64], [-2.7, 8.723, 15.758], [-5.768, 11.71, 15.55], [-4.782, 6.578, 15.792], [-5.308, 9.193, 16.388], [-6.421, 14.32, 16.34], [0.778, 3.062, 16.604], [-0.075, 8.085, 16.616], [-9.57, 13.37, 17.948], [-4.35, 12.327, 17.858], [-3.281, 7.15, 18.1], [1.886, 6.074, 18.107], [3.99, 3.961, 18.066], [-7.391, 11.224, 17.836], [-2.186, 10.204, 18.045], [-1.179, 5.016, 18.102], [-6.393, 14.348, 19.508], [-5.384, 9.148, 19.57], [-0.176, 8.126, 19.637], [0.871, 2.97, 19.628], [-8.984, 14.865, 20.335], [-7.954, 9.66, 20.218], [-2.822, 8.666, 20.43], [-1.726, 3.478, 20.488], [-11.048, 12.803, 20.335], [-5.866, 11.741, 20.196], [-4.894, 6.579, 20.449], [0.339, 5.55, 20.486], [2.963, 5.024, 21.143], [-8.456, 12.269, 21.019], [-3.32, 11.237, 21.14], [-2.268, 6.069, 21.155], [-7.442, 15.427, 22.615], [-6.437, 10.261, 22.591], [-1.346, 9.116, 22.755], [-0.162, 4.026, 22.827], [1.963, 1.872, 22.707], [-5.338, 13.264, 22.606], [-4.383, 8.052, 22.784], [0.891, 7.05, 22.75]]}, "structure_relaxed_in_r2scan": {"lattice_angstrom": [[4.154, 4.154, 0.0], [-12.462, 12.462, 0.0], [5.598, -1.693, 40.622]], "species": ["Zr", "Zr", "Zr", "Zr", "Rh", "Rh", "Rh", "Rh", "Rh", "Rh", "Rh", "Rh", "Zr", "Zr", "Zr", "Zr", "As", "As", "As", "Zr", "Zr", "Zr", "Zr", "Zr", "As", "As", "As", "As", "Zr", "In", "Zr", "Zr", "In", "In", "In", "In", "In", "As", "As", "As", "As", "As", "As", "Ga", "Ga", "Ga", "Ga", "Ga", "Ga", "As", "As", "As", "As", "As", "As", "In", "In", "In", "In", "In", "In", "As", "As", "As", "As", "As", "As", "Ga", "Ga", "Ga", "Ga", "Ga", "Ga", "As", "As", "As", "As", "As", "As", "In", "In", "In", "In", "In", "In", "As", "As", "As", "As", "As", "As", "Ga", "Ga", "Ga", "Ga", "Ga", "Ga", "As", "As", "As", "As", "As", "As", "In", "In", "In", "In", "In", "In", "As", "As", "As", "As", "As", "As", "Ga", "Ga", "Ga", "Zr", "Ga", "Ga", "Ga", "As", "Zr", "Zr", "As", "As", "As", "As", "Zr", "Zr", "Zr", "Zr", "Zr", "Zr", "As", "As", "Zr", "Zr", "Zr", "Zr", "Rh", "Rh", "Rh", "Rh", "Rh", "Rh", "Rh", "Rh", "Zr", "Zr", "Zr", "Zr", "Zr", "Zr", "Zr", "Zr", "Zr", "Zr", "Zr", "Zr", "Zr", "Zr", "Zr", "Zr", "Rh", "Rh", "Rh", "Rh", "Rh", "Rh", "Rh", "Rh", "Zr", "Zr", "Zr", "Zr", "Zr", "Zr", "Zr", "Zr", "Zr", "Zr", "Zr", "Zr"], "cartesian_positions_angstrom": [[2.682, 5.696, -16.525], [-2.604, 6.695, -16.214], [-3.662, 11.754, -16.34], [-8.79, 12.84, -16.089], [-3.316, 9.21, -15.513], [-6.325, 12.298, -15.595], [-9.19, 15.439, -15.811], [-2.014, 4.152, -15.535], [0.116, 6.201, -15.554], [-11.307, 13.382, -15.711], [-8.38, 10.229, -15.387], [-5.326, 7.049, -15.351], [0.624, 3.591, -15.052], [-5.796, 9.601, -14.597], [-0.378, 8.722, -14.514], [-6.615, 15.015, -14.106], [-2.677, 7.921, -13.471], [-4.824, 12.488, -13.689], [3.678, 4.498, -13.911], [1.952, 6.532, -13.322], [-1.39, 5.544, -13.176], [-2.875, 10.7, -13.166], [-7.519, 12.044, -13.049], [-9.831, 14.304, -13.217], [0.248, 3.463, -12.396], [-6.0, 9.01, -11.953], [-3.547, 4.236, -11.948], [-9.836, 12.102, -11.613], [-4.264, 6.839, -11.666], [-7.52, 14.291, -11.099], [-8.597, 9.623, -11.36], [-12.291, 13.326, -11.346], [-2.41, 9.606, -10.326], [2.23, 2.994, -10.134], [1.797, 6.036, -10.291], [-1.899, 6.628, -10.117], [-6.162, 11.232, -10.173], [-4.213, 10.436, -8.58], [-4.311, 6.25, -8.775], [-8.258, 14.506, -8.574], [0.028, 2.088, -8.76], [-8.403, 10.322, -8.738], [0.008, 6.235, -8.454], [-8.237, 8.35, -7.26], [-8.303, 12.384, -7.319], [-4.178, 4.256, -7.276], [-4.265, 8.301, -7.329], [0.125, 0.014, -7.317], [0.012, 4.098, -7.233], [-6.218, 12.455, -5.936], [-10.333, 12.465, -5.898], [-2.133, 8.315, -5.951], [-6.231, 8.305, -5.864], [2.14, 4.149, -5.949], [-2.088, 4.156, -5.914], [-6.231, 10.385, -4.323], [-10.385, 10.385, -4.323], [-2.077, 6.231, -4.323], [-6.231, 6.231, -4.323], [2.077, 2.077, -4.323], [-2.077, 2.077, -4.323], [-4.154, 10.385, -2.726], [-8.308, 10.385, -2.726], [0.0, 6.231, -2.726], [-4.154, 6.231, -2.726], [-8.308, 14.54, -2.726], [0.0, 2.077, -2.726], [-8.308, 8.308, -1.363], [-8.308, 12.462, -1.363], [-4.154, 4.154, -1.363], [-4.154, 8.308, -1.363], [0.0, 0.0, -1.363], [0.0, 4.154, -1.363], [-6.231, 12.462, 0.0], [-10.385, 12.462, 0.0], [-2.077, 8.308, 0.0], [-6.231, 8.308, 0.0], [2.077, 4.154, 0.0], [-2.077, 4.154, 0.0], [-6.231, 10.385, 1.597], [-10.385, 10.385, 1.597], [-2.077, 6.231, 1.597], [-6.231, 6.231, 1.597], [2.077, 2.077, 1.597], [-2.077, 2.077, 1.597], [-4.154, 10.385, 3.195], [-8.308, 10.385, 3.195], [0.0, 6.231, 3.195], [-4.154, 6.231, 3.195], [-8.308, 14.54, 3.195], [0.0, 2.077, 3.195], [-8.308, 8.308, 4.557], [-8.308, 12.462, 4.557], [-4.154, 4.154, 4.557], [-4.154, 8.308, 4.557], [0.0, 0.0, 4.557], [0.0, 4.154, 4.557], [-6.219, 12.501, 5.933], [-10.381, 12.457, 5.91], [-2.092, 8.331, 5.913], [-6.217, 8.339, 5.926], [2.034, 4.067, 5.932], [-2.109, 4.141, 5.907], [-2.209, 6.232, 7.472], [-6.154, 10.423, 7.528], [-6.09, 6.266, 7.51], [1.761, 6.178, 7.429], [-10.376, 10.434, 7.562], [-10.383, 14.453, 7.599], [-0.251, 1.979, 8.879], [-8.244, 10.596, 9.126], [-4.046, 10.326, 9.161], [-8.256, 14.528, 9.264], [-0.224, 6.37, 9.231], [-4.12, 6.132, 9.36], [-7.398, 8.394, 10.18], [-0.828, 4.068, 10.064], [-13.083, 12.514, 10.382], [-2.057, 8.354, 10.462], [-4.956, 8.263, 10.571], [-7.295, 12.572, 10.608], [-3.283, 4.17, 11.046], [1.197, 3.74, 11.47], [-4.978, 11.105, 11.836], [-8.379, 10.267, 11.981], [-9.407, 12.714, 12.244], [-2.316, 10.369, 12.226], [-2.054, 6.471, 12.458], [3.584, 5.18, 12.672], [0.83, 6.005, 12.954], [-1.164, 3.83, 12.995], [-7.255, 15.591, 13.567], [-4.02, 8.235, 13.373], [-0.617, 8.808, 13.6], [1.788, 2.227, 13.661], [-5.834, 13.232, 13.669], [-6.307, 9.673, 13.693], [-8.307, 12.398, 14.781], [-3.099, 11.287, 14.646], [-2.188, 6.107, 15.168], [3.006, 5.03, 15.286], [0.328, 5.384, 15.503], [-1.947, 3.42, 15.521], [-8.884, 14.853, 15.763], [-10.877, 12.791, 15.76], [-8.014, 9.775, 15.514], [-2.709, 8.749, 15.688], [-5.734, 11.682, 15.627], [-4.777, 6.554, 15.776], [-5.299, 9.152, 16.46], [-6.287, 14.389, 16.595], [0.746, 3.033, 16.614], [-0.083, 8.037, 16.678], [-9.515, 13.401, 18.066], [-4.334, 12.345, 17.922], [-3.325, 7.119, 18.124], [1.832, 6.03, 18.148], [4.055, 3.974, 18.159], [-7.347, 11.177, 17.945], [-2.181, 10.129, 18.046], [-1.223, 4.945, 18.119], [-6.346, 14.413, 19.624], [-5.312, 9.135, 19.581], [-0.221, 8.062, 19.691], [0.876, 2.994, 19.673], [-8.984, 14.937, 20.435], [-7.868, 9.636, 20.303], [-2.802, 8.604, 20.504], [-1.748, 3.421, 20.46], [-11.055, 12.892, 20.43], [-5.787, 11.727, 20.289], [-4.887, 6.531, 20.472], [0.327, 5.508, 20.51], [2.973, 5.05, 21.252], [-8.418, 12.321, 21.016], [-3.257, 11.223, 21.124], [-2.302, 5.976, 21.23], [-7.42, 15.496, 22.712], [-6.411, 10.296, 22.569], [-1.296, 9.092, 22.784], [-0.256, 3.96, 22.854], [2.018, 1.914, 22.776], [-5.292, 13.336, 22.599], [-4.306, 7.981, 22.834], [0.902, 6.959, 22.818]]}}, {"contact_face": "(101)", "contact_strains_percent": [-3.5, -4.0], "area_angstrom2": 103.5, "formula": "As54Ga24In24Rh24Zr58", "electron_barrier_eV": -0.25, "hole_barrier_eV": 0.77, "interface_energy_J_per_m2": -0.55, "rough_electron_barriers_at_the_semiconductors_upper_and_lower_faces_from_the_field_in_its_middle_eV": [-0.41, -0.1], "depth_of_the_deepest_atom_whose_bonding_differs_from_the_bulks_angstrom": 4.3, "k_mesh": [4, 2, 1], "largest_force_eV_per_angstrom": 0.072, "relaxation_settled": true, "thickest_mixed_layer_angstrom": 3.1, "contact_atoms": 82, "contact_atoms_over_3.6_angstrom_from_the_semiconductors": 39, "structure_from_the_learned_potential": {"lattice_angstrom": [[8.308, 0.0, 0.0], [0.0, 12.462, 0.0], [-3.721, -2.258, 39.772]], "species": ["Zr", "Zr", "Zr", "Zr", "Rh", "Rh", "Rh", "Rh", "Zr", "Zr", "Zr", "Zr", "Rh", "Zr", "As", "As", "As", "Zr", "Zr", "Rh", "Zr", "Zr", "Zr", "Zr", "As", "As", "As", "Zr", "Zr", "In", "In", "In", "In", "In", "In", "As", "As", "As", "As", "As", "As", "Ga", "Ga", "Ga", "Ga", "Ga", "Ga", "As", "As", "As", "As", "As", "As", "In", "In", "In", "In", "In", "In", "As", "As", "As", "As", "As", "As", "Ga", "Ga", "Ga", "Ga", "Ga", "Ga", "As", "As", "As", "As", "As", "As", "In", "In", "In", "In", "In", "In", "As", "As", "As", "As", "As", "As", "Ga", "Ga", "Ga", "Ga", "Ga", "Ga", "As", "As", "As", "As", "As", "As", "In", "In", "In", "In", "In", "In", "As", "As", "As", "As", "As", "As", "Ga", "Zr", "Ga", "Ga", "Ga", "Ga", "Zr", "Ga", "Zr", "Zr", "As", "Zr", "Zr", "As", "Zr", "Rh", "As", "Rh", "As", "As", "As", "Zr", "Zr", "Zr", "Zr", "Zr", "Rh", "Zr", "Rh", "Rh", "Rh", "Zr", "Zr", "Zr", "Zr", "Zr", "Zr", "Zr", "Zr", "Rh", "Rh", "Rh", "Rh", "Zr", "Zr", "Zr", "Zr", "Zr", "Zr", "Zr", "Zr", "Rh", "Rh", "Rh", "Rh", "Zr", "Zr", "Zr", "Zr", "Zr", "Zr", "Zr", "Zr", "Rh", "Rh", "Rh", "Rh", "Zr", "Zr", "Zr", "Zr"], "cartesian_positions_angstrom": [[4.318, 1.421, -15.978], [8.512, 4.465, -15.873], [4.216, 7.442, -15.739], [8.379, 10.58, -15.585], [1.733, 0.264, -15.522], [5.903, 9.514, -15.492], [5.966, 3.609, -15.513], [1.72, 6.804, -15.416], [3.324, 10.625, -15.238], [7.482, 1.264, -15.231], [3.367, 4.453, -15.228], [7.513, 7.478, -15.131], [5.842, 12.039, -14.241], [1.802, 2.397, -13.768], [3.466, 0.293, -13.572], [7.616, 3.333, -13.373], [4.352, 8.945, -13.385], [5.859, 5.386, -13.283], [1.582, 8.732, -13.107], [3.49, 6.619, -13.064], [1.006, 5.418, -12.976], [6.894, 9.845, -12.832], [0.918, 11.959, -12.808], [5.179, 2.214, -12.834], [3.396, 4.164, -12.41], [7.55, 7.328, -12.32], [6.635, -0.03, -11.811], [4.154, 11.043, -11.676], [4.985, 7.726, -11.062], [1.606, 10.098, -10.406], [1.852, 1.458, -10.576], [1.99, 7.002, -10.447], [6.394, 5.246, -10.224], [6.359, 10.19, -9.862], [6.286, 2.302, -9.977], [3.943, 10.486, -8.795], [4.139, 6.327, -8.823], [3.952, 2.017, -8.837], [0.086, 6.194, -8.733], [0.129, 2.034, -8.595], [0.065, 10.384, -8.339], [-0.01, 0.071, -7.136], [8.437, 4.161, -7.283], [8.28, 8.194, -7.204], [4.105, 12.53, -7.324], [4.147, 4.118, -7.404], [4.137, 8.35, -7.364], [6.164, 0.003, -5.922], [6.261, 4.158, -6.011], [6.176, 8.307, -5.931], [2.096, 12.467, -5.879], [2.156, 4.162, -5.918], [2.095, 8.29, -5.932], [6.231, 10.385, -4.323], [6.231, 2.077, -4.323], [6.231, 6.231, -4.323], [2.077, 10.385, -4.323], [2.077, 2.077, -4.323], [2.077, 6.231, -4.323], [0.0, 10.385, -2.726], [8.308, 2.077, -2.726], [8.308, 6.231, -2.726], [4.154, 10.385, -2.726], [4.154, 2.077, -2.726], [4.154, 6.231, -2.726], [0.0, 0.0, -1.363], [8.308, 4.154, -1.363], [8.308, 8.308, -1.363], [4.154, 12.462, -1.363], [4.154, 4.154, -1.363], [4.154, 8.308, -1.363], [6.231, 0.0, 0.0], [6.231, 4.154, 0.0], [6.231, 8.308, 0.0], [2.077, 12.462, 0.0], [2.077, 4.154, 0.0], [2.077, 8.308, 0.0], [6.231, 10.385, 1.597], [6.231, 2.077, 1.597], [6.231, 6.231, 1.597], [2.077, 10.385, 1.597], [2.077, 2.077, 1.597], [2.077, 6.231, 1.597], [0.0, 10.385, 3.195], [8.308, 2.077, 3.195], [8.308, 6.231, 3.195], [4.154, 10.385, 3.195], [4.154, 2.077, 3.195], [4.154, 6.231, 3.195], [0.0, 0.0, 4.557], [8.308, 4.154, 4.557], [8.308, 8.308, 4.557], [4.154, 12.462, 4.557], [4.154, 4.154, 4.557], [4.154, 8.308, 4.557], [6.254, -0.128, 5.955], [6.248, 4.134, 5.903], [6.262, 8.248, 6.055], [2.045, 12.435, 5.926], [2.083, 4.341, 5.917], [2.055, 8.455, 5.916], [1.909, 2.165, 7.267], [6.202, 2.026, 7.408], [2.247, 6.465, 7.566], [6.426, 6.092, 7.624], [6.338, 10.318, 7.689], [2.072, 10.458, 7.675], [3.98, 1.673, 8.801], [8.259, 2.294, 9.127], [4.189, 10.28, 9.267], [4.309, 5.464, 9.349], [0.325, 5.795, 9.406], [0.035, 10.41, 9.487], [3.602, 7.836, 9.657], [2.147, 3.618, 10.201], [1.226, 7.965, 10.397], [0.732, 0.324, 10.441], [6.501, 4.718, 10.559], [4.806, 2.904, 10.726], [4.033, 0.098, 10.992], [6.693, 11.833, 11.08], [7.327, 2.34, 11.841], [3.739, 9.311, 11.992], [6.172, 8.07, 12.005], [4.29, 6.138, 12.129], [8.093, 6.11, 12.303], [2.01, 11.302, 12.262], [0.122, 9.448, 12.405], [1.879, 1.322, 12.512], [1.304, 3.749, 12.753], [5.901, 10.474, 13.12], [2.104, 7.486, 13.112], [6.183, 4.425, 13.297], [5.341, 0.529, 13.287], [3.867, 3.069, 13.318], [8.066, 12.404, 13.601], [6.209, 8.25, 14.783], [2.161, 5.335, 14.879], [2.412, 11.281, 14.901], [7.849, 4.74, 15.137], [6.397, 2.238, 15.098], [3.691, 7.686, 15.154], [7.87, 10.332, 15.283], [3.658, 1.118, 15.23], [1.202, 2.291, 15.223], [1.146, 8.337, 15.584], [5.194, 5.331, 15.649], [5.509, 11.501, 15.682], [3.755, 9.459, 17.247], [7.892, 6.333, 17.212], [3.724, 3.196, 17.078], [8.078, 0.202, 17.061], [5.434, 1.09, 17.518], [1.278, 10.426, 17.492], [5.419, 7.424, 17.45], [1.253, 4.195, 17.389], [2.926, 0.12, 17.788], [7.082, 9.48, 17.844], [2.847, 6.381, 17.769], [7.056, 3.297, 17.811], [5.503, 11.537, 19.448], [1.324, 8.396, 19.468], [5.432, 5.3, 19.347], [1.341, 2.196, 19.372], [7.14, 1.224, 19.729], [2.968, 10.541, 19.776], [7.071, 7.446, 19.751], [2.935, 4.352, 19.707], [4.603, 2.194, 20.054], [0.458, 11.56, 20.063], [4.569, 8.406, 20.1], [0.409, 5.28, 20.06], [3.056, 0.113, 21.654], [7.206, 9.51, 21.648], [2.962, 6.377, 21.736], [7.148, 3.275, 21.675], [4.627, 4.29, 22.003], [0.529, 1.181, 21.961], [4.643, 10.341, 22.071], [0.422, 7.257, 22.033], [2.161, 3.235, 22.27], [6.278, 0.137, 22.358], [2.138, 9.423, 22.423], [6.243, 6.386, 22.293]]}, "structure_relaxed_in_r2scan": {"lattice_angstrom": [[8.308, 0.0, 0.0], [0.0, 12.462, 0.0], [-3.77, -2.293, 39.747]], "species": ["Zr", "Zr", "Zr", "Zr", "Rh", "Rh", "Rh", "Rh", "Zr", "Zr", "Zr", "Zr", "Rh", "Zr", "As", "As", "As", "Zr", "Zr", "Rh", "Zr", "Zr", "Zr", "Zr", "As", "As", "As", "Zr", "Zr", "In", "In", "In", "In", "In", "In", "As", "As", "As", "As", "As", "As", "Ga", "Ga", "Ga", "Ga", "Ga", "Ga", "As", "As", "As", "As", "As", "As", "In", "In", "In", "In", "In", "In", "As", "As", "As", "As", "As", "As", "Ga", "Ga", "Ga", "Ga", "Ga", "Ga", "As", "As", "As", "As", "As", "As", "In", "In", "In", "In", "In", "In", "As", "As", "As", "As", "As", "As", "Ga", "Ga", "Ga", "Ga", "Ga", "Ga", "As", "As", "As", "As", "As", "As", "In", "In", "In", "In", "In", "In", "As", "As", "As", "As", "As", "As", "Ga", "Zr", "Ga", "Ga", "Ga", "Ga", "Zr", "Ga", "Zr", "Zr", "As", "Zr", "Zr", "As", "Zr", "Rh", "As", "Rh", "As", "As", "As", "Zr", "Zr", "Zr", "Zr", "Zr", "Rh", "Zr", "Rh", "Rh", "Rh", "Zr", "Zr", "Zr", "Zr", "Zr", "Zr", "Zr", "Zr", "Rh", "Rh", "Rh", "Rh", "Zr", "Zr", "Zr", "Zr", "Zr", "Zr", "Zr", "Zr", "Rh", "Rh", "Rh", "Rh", "Zr", "Zr", "Zr", "Zr", "Zr", "Zr", "Zr", "Zr", "Rh", "Rh", "Rh", "Rh", "Zr", "Zr", "Zr", "Zr"], "cartesian_positions_angstrom": [[4.327, 1.412, -15.928], [8.523, 4.48, -15.894], [4.207, 7.428, -15.79], [8.385, 10.575, -15.618], [1.73, 0.287, -15.518], [5.869, 9.516, -15.486], [5.946, 3.544, -15.517], [1.681, 6.876, -15.394], [3.312, 10.686, -15.168], [7.461, 1.266, -15.23], [3.33, 4.454, -15.247], [7.5, 7.479, -15.103], [5.863, 12.003, -14.214], [1.845, 2.404, -13.752], [3.514, 0.324, -13.478], [7.674, 3.334, -13.371], [4.383, 8.932, -13.397], [5.864, 5.342, -13.391], [1.589, 8.756, -13.142], [3.54, 6.628, -13.131], [1.051, 5.436, -13.006], [6.933, 9.827, -12.863], [0.947, 11.943, -12.827], [5.224, 2.23, -12.809], [3.402, 4.171, -12.41], [7.519, 7.278, -12.317], [6.666, -0.06, -11.779], [4.167, 11.0, -11.642], [4.981, 7.689, -11.066], [1.571, 10.129, -10.444], [1.852, 1.39, -10.594], [1.977, 7.045, -10.454], [6.348, 5.193, -10.234], [6.364, 10.134, -9.866], [6.291, 2.27, -9.996], [3.938, 10.481, -8.776], [4.106, 6.32, -8.802], [3.94, 2.013, -8.82], [0.066, 6.202, -8.737], [0.138, 2.044, -8.594], [0.066, 10.379, -8.345], [-0.036, 0.081, -7.148], [8.433, 4.168, -7.292], [8.282, 8.189, -7.214], [4.076, 12.522, -7.334], [4.151, 4.119, -7.426], [4.143, 8.346, -7.372], [6.143, 0.004, -5.914], [6.257, 4.159, -5.996], [6.181, 8.303, -5.918], [2.069, 12.467, -5.869], [2.16, 4.161, -5.914], [2.094, 8.296, -5.921], [6.231, 10.385, -4.323], [6.231, 2.077, -4.323], [6.231, 6.231, -4.323], [2.077, 10.385, -4.323], [2.077, 2.077, -4.323], [2.077, 6.231, -4.323], [0.0, 10.385, -2.726], [8.308, 2.077, -2.726], [8.308, 6.231, -2.726], [4.154, 10.385, -2.726], [4.154, 2.077, -2.726], [4.154, 6.231, -2.726], [0.0, 0.0, -1.363], [8.308, 4.154, -1.363], [8.308, 8.308, -1.363], [4.154, 12.462, -1.363], [4.154, 4.154, -1.363], [4.154, 8.308, -1.363], [6.231, 0.0, 0.0], [6.231, 4.154, 0.0], [6.231, 8.308, 0.0], [2.077, 12.462, 0.0], [2.077, 4.154, 0.0], [2.077, 8.308, 0.0], [6.231, 10.385, 1.597], [6.231, 2.077, 1.597], [6.231, 6.231, 1.597], [2.077, 10.385, 1.597], [2.077, 2.077, 1.597], [2.077, 6.231, 1.597], [0.0, 10.385, 3.195], [8.308, 2.077, 3.195], [8.308, 6.231, 3.195], [4.154, 10.385, 3.195], [4.154, 2.077, 3.195], [4.154, 6.231, 3.195], [0.0, 0.0, 4.557], [8.308, 4.154, 4.557], [8.308, 8.308, 4.557], [4.154, 12.462, 4.557], [4.154, 4.154, 4.557], [4.154, 8.308, 4.557], [6.25, -0.098, 5.952], [6.241, 4.153, 5.882], [6.254, 8.276, 6.022], [2.048, 12.44, 5.931], [2.08, 4.338, 5.9], [2.063, 8.438, 5.905], [1.954, 2.174, 7.311], [6.192, 2.06, 7.423], [2.245, 6.444, 7.585], [6.412, 6.12, 7.617], [6.334, 10.342, 7.698], [2.121, 10.44, 7.675], [4.017, 1.711, 8.845], [8.249, 2.273, 9.121], [4.216, 10.282, 9.293], [4.279, 5.458, 9.368], [0.269, 5.782, 9.416], [0.072, 10.428, 9.441], [3.571, 7.836, 9.752], [2.083, 3.66, 10.231], [1.144, 7.984, 10.324], [0.758, 0.332, 10.438], [6.503, 4.643, 10.509], [4.688, 2.915, 10.85], [4.098, 0.083, 11.052], [6.765, 11.842, 11.111], [7.276, 2.261, 11.823], [3.802, 9.345, 12.055], [6.223, 8.017, 12.037], [4.312, 6.103, 12.141], [8.16, 6.069, 12.266], [2.046, 11.257, 12.278], [0.167, 9.427, 12.431], [1.963, 1.291, 12.46], [1.301, 3.68, 12.776], [5.936, 10.48, 13.091], [2.149, 7.508, 13.135], [6.225, 4.402, 13.297], [5.407, 0.49, 13.337], [3.883, 3.039, 13.452], [8.182, 12.433, 13.608], [6.268, 8.185, 14.797], [2.162, 5.344, 14.837], [2.49, 11.182, 14.915], [7.875, 4.841, 15.116], [6.456, 2.235, 15.092], [3.73, 7.705, 15.173], [7.928, 10.331, 15.234], [3.641, 1.074, 15.252], [1.218, 2.325, 15.315], [1.114, 8.312, 15.642], [5.188, 5.298, 15.627], [5.551, 11.473, 15.703], [3.814, 9.47, 17.239], [7.863, 6.345, 17.233], [3.764, 3.195, 17.076], [8.09, 0.21, 17.072], [5.437, 1.065, 17.511], [1.278, 10.405, 17.473], [5.378, 7.361, 17.476], [1.256, 4.254, 17.396], [2.921, 0.11, 17.805], [7.069, 9.473, 17.831], [2.825, 6.381, 17.785], [7.055, 3.304, 17.804], [5.514, 11.509, 19.416], [1.309, 8.412, 19.45], [5.427, 5.269, 19.372], [1.356, 2.19, 19.325], [7.125, 1.259, 19.715], [2.947, 10.549, 19.773], [7.047, 7.48, 19.753], [2.915, 4.378, 19.708], [4.573, 2.176, 20.07], [0.443, 11.59, 20.049], [4.546, 8.39, 20.125], [0.367, 5.259, 20.09], [3.031, 0.108, 21.631], [7.204, 9.548, 21.624], [2.925, 6.382, 21.716], [7.106, 3.269, 21.648], [4.568, 4.287, 22.027], [0.5, 1.132, 21.964], [4.61, 10.308, 22.076], [0.379, 7.257, 22.007], [2.108, 3.211, 22.281], [6.236, 0.137, 22.337], [2.073, 9.435, 22.436], [6.24, 6.398, 22.291]]}}], "notes_on_the_results": {"notes": ["in cells 1, 2 and 3 the two interfaces together are rich in the semiconductor's anions, as the search could choose among a face's endings and add atoms; a real contact with fewer to draw on could have another barrier", "at electron barriers under 0.17 eV the Fermi level is inside r²SCAN's own conduction band, whose electrons may hold the barrier up", "in all of its cells the two crystals have mixed, so the interface isn't abrupt: the barrier there is that of the mixed layer found, and not of the contact's own crystal and face, and the interface energy includes the heat of that reaction, as far as this thin cell and short search let it go", "the search could add or remove atoms at the chemical potentials given, as if from a reservoir, and the interface energy includes what that gained; had the two crystals been their only source, with pure elements left over or the alloy's proportions shifted, the same cells would give −0.09 J/m², or less if those elements reacted in turn", "along (001) this ordered alloy is a stack of pure planes, and the search tried only three of each face's four endings, so which parent compound's layer meets the contact, and a surplus of up to a plane, may come from that limit or from only a slight preference", "the calculated gap is 0.2 to 0.4 eV narrower than the measured one"]}, "run_times": ["structure search with the learned potential PET-MAD, 4 runs (142 to 185 atoms): 706 to 923 s each on 16 vCPUs (AMD EPYC).", "r²SCAN relaxation in our DFT code (142 atoms): 159 s on 16 vCPUs (AMD EPYC).", "r²SCAN single point in our DFT code (142 atoms): 414 s on 60 vCPUs (AMD EPYC).", "r²SCAN relaxation in our DFT code, 2 runs (184 to 185 atoms): 256 to 1,187 s each on 60 vCPUs (AMD EPYC).", "r²SCAN single point in our DFT code, 2 runs (184 to 185 atoms): 149 to 232 s each on 60 vCPUs (AMD EPYC)."]}